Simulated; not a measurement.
{"formula": "BaSiN2", "space_group": "Cmce", "property": "self-trapping of a carrier as a small polaron", "of": {"carrier": "electron"}, "method": {"name": "r²SCAN supercell at one k-point, searched from several distortions in PBEsol, with the carrier's self-interaction avoided by taking its energy from an orbital of the distorted, neutral cell and its forces from a run with a twentieth of it, and corrected for the cell's size", "program": "VASP 6.6.1, with our DFT code for the permittivities, and pydefect 0.10.1 for the correction", "known_error": "In 34 cases in oxides and halides, of which only three were free holes, it agreed with measurement on whether a carrier traps itself."}, "notes": ["A starting distortion around a single atom was calculated for Ba, and for no other element.", "The remaining notes are on the crystal's structure and ground state.", "The gap in r²SCAN is typically 20 to 30% too narrow, by our tests."], "structure": {"cell": {"a": 5.612, "b": 11.447, "c": 7.594}, "sites": [["Ba", "8f", 0, 0.1639, 0.0639], ["Si", "8f", 0, 0.0487, 0.6402], ["N", "8e", 0.25, 0.4045, 0.25], ["N", "8f", 0, 0.1012, 0.4201]], "relaxed_in": "r²SCAN", "starting_structure": "a measured one from the Crystallography Open Database"}, "values": {"trapping_energy_eV": 0.0}, "ground_state": {"method": "r²SCAN", "program": "our DFT code", "energy_above_hull_meV_per_atom": 0, "magnetic_order": "none"}, "notes_on_the_results": {"notes": ["The supercell has 64 atoms, and its images lie 9.9 Å apart. In that cell, at one mean-value k-point, away from Γ, VASP relaxed two starting distortions with PBEsol, and then with r²SCAN the two lowest that stayed localised. In r²SCAN, at that k-point, the undistorted cell's lowest empty orbital is 87% on Ba and 10% on N, counting only what lies within spheres about the atoms, which would miss much of it if it is s-like.", "No self-trapped electron was found. Held on a pair of Ba that were 3.89 Å apart, it costs 0.01 eV more than a free electron at the conduction-band bottom, and is on the verge of spreading out. So the trapping energy is given as 0, though that cost is within this method's error. A large polaron, wider than the cell, isn't ruled out."]}, "run_times": {"this_property": ["Our DFT code, r²SCAN single point (16 atoms, 45 k-points): 7 s on 4 vCPUs (AMD EPYC).", "Our DFT code, r²SCAN DFPT Γ-point phonons, permittivity and Born charges with their ground state (16 atoms, 45 k-points, further k-points of its own for the field's response): 33 s on 16 vCPUs (AMD EPYC).", "pydefect, finite-size charge corrections, 4 runs: 3 to 5 s each on 4 vCPUs (AMD EPYC), summing to 16 s."]}}